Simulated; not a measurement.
{"formula": "SrAu6Ga2", "space_group": "C2/m", "property": "electric field gradients and quadrupole couplings", "method": {"name": "r²SCAN", "program": "dft", "known_error": "These runs use's own PAW data, which differ from the ground state's."}, "notes": ["The gradients are for atoms at rest. Vzz is the tensor's principal value of largest size. A coupling is the size of eQVzz/h, for the isotope's tabulated quadrupole moment Q (Stone, IAEA, INDC(NDS)-0833, 2021). A site's number counts its element's sites in the structure's order.", "Spin–orbit coupling is left out, which can move the gradients at and beside Au. In our tests it moved some heavy elements' by next to nothing, and Bi's in Bi₂Se₃ by over half."], "caution": "Some of these results are doubtful; see the notes after them.", "values": {"sites": {"Sr": {"Vzz_1e21_V_per_m2": -2.13, "asymmetry": 0.38, "isotope": "87Sr", "quadrupole_coupling_size_MHz": 15.7, "highest_NQR_line_MHz": 2.59}, "Au1": {"Vzz_1e21_V_per_m2": -20.0, "asymmetry": 0.45, "Vzz_axis": "at 58° to its shortest bond (to Ga)", "isotope": "197Au", "quadrupole_coupling_size_MHz": 264, "highest_NQR_line_MHz": 136}, "Au2": {"Vzz_1e21_V_per_m2": 20.0, "asymmetry": 0.74, "Vzz_axis": "at 59° to its shortest bond (to Ga)", "isotope": "197Au", "quadrupole_coupling_size_MHz": 264, "highest_NQR_line_MHz": 143}, "Ga": {"Vzz_1e21_V_per_m2": 2.61, "asymmetry": 0.06, "isotope": "69Ga", "quadrupole_coupling_size_MHz": 10.8, "highest_NQR_line_MHz": 5.39}}}, "structure": {"cell": {"a": 9.908, "b": 6.983, "c": 5.416, "beta": 95.32}, "sites": [["Sr", "2a", 0, 0, 0], ["Au", "4h", 0, 0.2865, 0.5], ["Au", "8j", 0.2416, 0.2911, 0.2534], ["Ga", "4i", 0.3851, 0, 0.1119]], "relaxed_in": "r²SCAN", "starting_structure": "a calculated one from the Alexandria database"}, "ground_state": {"method": "r²SCAN", "program": "dft", "energy_above_hull_meV_per_atom": 63, "magnetic_order": "none"}, "notes_on_the_results": {"notes": ["By Löwdin's projections in the DFT code, Au1's d orbitals hold 9.72 electrons, and dxy + dx²−y² − (dxz + dyz)/2 − dz² is +0.03, with z along the axis of Vzz; Au2's d orbitals hold 9.68 electrons, and dxy + dx²−y² − (dxz + dyz)/2 − dz² is −0.04, with z along the axis of Vzz. These counts move charge from anions to cations, so they compare only between sites with like neighbours, and to about 0.03 electron. A positive imbalance makes Vzz more positive, but uneven p orbitals, which aren't counted, often outweigh it.", "The gradient at Au1 and Au2 is less sure than the known error says. Those of linear gold(I) were 11 to 38% too small, and those of square-planar gold(III) up to 1.9 mm/s off, most of all where the measured one is near zero.", "At Sr and Ga, a coarser mesh of k-points may change the gradient by up to a quarter, or by 0.04 × 10²¹ V/m² where it is small."]}, "run_times": {"this_property": ["r²SCAN single point with electric field gradients (9 atoms, 2,112 k-points): 2.0 min on 16 vCPUs (Intel Xeon).", "r²SCAN single point with electric field gradients on a coarser k-mesh as a check (9 atoms, 1,134 k-points): 2.4 min on 4 vCPUs (Intel Xeon).", "r²SCAN single point (9 atoms, 490 k-points): 19 s on 16 vCPUs (AMD EPYC).", "Together these used 46 vCPU-minutes."]}}